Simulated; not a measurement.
{"formula": "Sc3In", "space_group": "P6_3/mmc", "property": "relaxed structure and ground state", "method": {"name": "PBE+D3", "program": "dft", "in_general": "The crystal is relaxed with density functional theory in a plane-wave PAW code, using PBE+D3, with spin. That is PBE, a GGA functional, with the D3(BJ) correction for dispersion forces. DFT starts from a learned potential's guess (PET-MAD or PET-OMat) where that lies near the starting structure, and from the starting structure too where the guess goes far. A few collinear magnetic orders are tried wherever a moment survives, and the relaxation keeps the starting symmetry unless such an order lowers it. All this is at 0 K, for perfectly ordered crystals, without zero-point energy, spin–orbit coupling or a Hubbard U."}, "caution": "Some of these results are doubtful; see the notes after them.", "values": {"volume_Å3_per_atom": 22.25, "density_g_per_cm3": 4.66, "formation_energy_eV_per_atom": -0.334, "band_gap_eV": 0.0, "magnetic_order": "ferromagnetic", "net_spin_moment_μB_per_formula_unit": 1.44, "largest_atomic_spin_moment_μB": 0.34}, "structure": {"cell": {"a": 6.322, "c": 5.142}, "sites": [["Sc", "6h", 0.8315, 0.663, 0.25], ["In", "2c", "1/3", "2/3", 0.25]], "relaxed_in": "PBE+D3", "starting_structure": "a measured one from the Crystallography Open Database", "before_relaxation": {"space_group": "P6_3/mmc", "cell": {"a": 6.421, "c": 5.183}, "sites": [["Sc", "6h", 0.833, 0.666, 0.25], ["In", "2c", "1/3", "2/3", 0.25]]}}, "measured": ["Measured at an unlisted temperature: a = 6.421 Å and c = 5.183 Å (Compton and Matthias, Acta Crystallographica 15, 94, 1962; COD 2310365). The relaxed volume is 3.8% smaller. In the measured cell, the relaxed fractional coordinates put every atom within 0.02 Å of its measured place."], "notes_on_the_results": {"notes": ["Relaxed Sc₃In: space group P6_3/mmc, 8 atoms in the primitive cell, 22.25 Å³ per atom, 4.66 g/cm³", "Neighbours: Sc has 8 Sc (2 at 3.13, 4 at 3.17 and 2 at 3.20 Å) and 4 In (2 at 3.14 and 2 at 3.16 Å) [anticuboctahedron]. In has 12 Sc (6 at 3.14 and 6 at 3.16 Å) [anticuboctahedron].", "Formation energy: −0.334 eV per atom, from hcp Sc (space group P6_3/mmc) and fcc In (space group Fm-3m, not its usual form).", "Magnetism: ferromagnetic, with a net moment of 1.44 μB per formula unit (μ₀M = 0.188 T). The moments within atomic spheres, whose radii are about 0.4 of each atom's shortest bond and so grow with it, are Sc 0.34 μB. DFT often gives a metal weak moments that the real one lacks, so these may not be real.", "This is the lowest state found from ten collinear starts. On the structure relaxed from parallel spins, rougher runs with fewer k-points give the states these energies in meV per Sc, by the share of Sc–Sc pairs that are opposed: parallel, 0; half at 3.17 Å, 2/3 at 3.20 Å and half at 4.45 Å (0.2 μB on Sc), +3.7; half at 3.17 Å, none at 3.20 Å and half at 4.45 Å (0.2 μB on Sc), +4.6; 1/3 at 3.17 Å, 2/3 at 3.20 Å and 1/3 at 4.45 Å, +6.2. With each relaxed and with the full k-points, the best other state lies 4.2 meV per Sc higher. The list leaves out further states, from +9.3 up.", "Band gap (PBE+D3): none, so it is a metal. The density of states at the Fermi level, averaged over about 0.1 eV, is 1.12 per eV per atom. Its spin polarisation is 45%, in favour of the majority spin."]}, "run_times": {"this_calculation": ["PBE+D3 single point, 11 runs: from 5 s (8 atoms, 252 k-points, light settings) to 24 s (8 atoms, 252 k-points, spin-polarised, light settings) on 4 vCPUs (AMD EPYC), summing to 2.3 min.", "PBE+D3 single point, 2 runs (16 atoms, spin-polarised): 20 s (384 k-points) and 39 s (144 k-points, light settings) on 16 vCPUs.", "PBE+D3 relaxation (8 atoms, 252 k-points, spin-polarised, 6 steps): 18 s on 4 vCPUs (AMD EPYC).", "PBE+D3 relaxation (16 atoms, 384 k-points, spin-polarised, 4 steps): 53 s on 16 vCPUs (AMD EPYC).", "PBE+D3 single point, 2 runs (8 atoms, 252 k-points, spin-polarised, light settings): 12 to 14 s each on 4 vCPUs (AMD EPYC).", "PBE+D3 single point with band energies (8 atoms, 768 k-points, bands at 136 k-points, spin-polarised): 29 s on 16 vCPUs (Intel Xeon).", "s-dftd3, D3 dispersion energies at several volumes (8 atoms): 1 s on 4 vCPUs (Intel Xeon).", "Together these used 50 vCPU-minutes."]}}